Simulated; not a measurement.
{"formula": "Ba6RhPtAu2", "space_group": "R3", "property": "Mössbauer parameters", "of": {"nucleus": "197Au"}, "method": {"name": "r²SCAN", "program": "dft", "known_error": "Those of linear gold(I) were 11 to 38% too small, and those of square-planar gold(III) up to 1.9 mm/s off, most of all where the measured one is near zero."}, "notes": ["Spin–orbit coupling is left out, which can move the gradients at and beside Pt and Au. In our tests it moved some heavy elements' by next to nothing, and Bi's in Bi₂Se₃ by over half.", "The line was fitted to shifts from −1.47 to +2.45 mm/s, so one outside that range may be further off."], "structure": {"cell": {"a": 7.957, "c": 22.248}, "sites": [["Ba", "9b", 0.0002, 0.3646, 0], ["Ba", "9b", 0.0091, 0.6403, 0.4981], ["Rh", "3a", 0, 0, 0.7443], ["Pt", "3a", 0, 0, 0.2453], ["Au", "3a", 0, 0, 0.4287], ["Au", "3a", 0, 0, 0.9289]], "relaxed_in": "r²SCAN", "starting_structure": "a calculated one from the Alexandria database"}, "values": {"sites": {"Au1": {"isomer_shift_mm_per_s": null, "quadrupole_splitting_mm_per_s": -0.87, "Vzz_1e21_V_per_m2": -8.22, "asymmetry": 0, "Vzz_axis": "along c"}, "Au2": {"isomer_shift_mm_per_s": null, "quadrupole_splitting_mm_per_s": -0.53, "Vzz_1e21_V_per_m2": -4.95, "asymmetry": 0, "Vzz_axis": "along c"}}}, "ground_state": {"method": "r²SCAN", "program": "dft", "energy_above_hull_meV_per_atom": 46, "magnetic_order": "none"}, "notes_on_the_results": {"notes": ["The parameters are for atoms at rest. Velocities are for the γ ray of 77.3 keV. The splitting has the sign of eQVzz, for the ground level's tabulated quadrupole moment Q of +547 mb (Stone, IAEA, INDC(NDS)-0833, 2021). A site's number counts its element's sites in the structure's order.", "At Au1 the isomer shift comes out as +8.69 mm/s.", "At Au2 the isomer shift comes out as +8.63 mm/s.", "By Löwdin's projections in the DFT code, Au1's d orbitals hold 9.73 electrons, and dxy + dx²−y² − (dxz + dyz)/2 − dz² is 0.00, with z along the axis of Vzz; Au2's d orbitals hold 9.73 electrons, and dxy + dx²−y² − (dxz + dyz)/2 − dz² is 0.00, with z along the axis of Vzz. These counts move charge from anions to cations, so they compare only between sites with like neighbours, and to about 0.03 electron. A positive imbalance makes Vzz more positive, but uneven p orbitals, which aren't counted, often outweigh it.", "The isomer shift is against a source in Pt, from the density at the nucleus by a straight line that is fitted to the measured shifts of 12 sites. It misses those by nearly a fifth of their range, so the shift isn't given as a value."]}, "run_times": {"this_property": ["r²SCAN single point with electric field gradients (10 atoms, 11×11×11 k-mesh): 2.5 min on 16 vCPUs (Intel Xeon).", "r²SCAN single point with electric field gradients on a coarser k-mesh as a check (10 atoms, 448 k-points): 3.2 min on 4 vCPUs (Intel Xeon).", "r²SCAN single point (10 atoms, 245 k-points): 23 s on 16 vCPUs (AMD EPYC).", "Together these used 59 vCPU-minutes."]}}